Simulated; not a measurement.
{"formula": "Pd6Ag3Sb", "space_group": "P2_1/m", "property": "plasma frequency and Fermi velocity", "method": {"name": "r²SCAN", "program": "The DFT code and BoltzTraP2 26.3.1", "known_error": "In our tests on 28 metals, its plasma frequencies missed the measured ones by 13% in the median and were mostly too high, most of all in the magnets Fe and FeSn, at 1.7 and 2.6 times the measured."}, "notes": ["BoltzTraP2 interpolated the bands from 9955 irreducible k-points. The sums over the Fermi surface are at 300 K, without spin–orbit coupling. The plasma frequency is Drude's, unscreened. All electrons are taken to have one mean free path λ, which isn't calculated. Correlations that make electrons heavier are left out."], "structure": {"cell": {"a": 8.746, "b": 4.099, "c": 9.103, "beta": 94.63}, "sites": [["Pd", "2e", 0.0454, 0.25, 0.402], ["Pd", "2e", 0.2586, 0.25, 0.0044], ["Pd", "2e", 0.3368, 0.25, 0.3128], ["Pd", "2e", 0.4544, 0.25, 0.5973], ["Pd", "2e", 0.6252, 0.25, 0.177], ["Pd", "2e", 0.8634, 0.25, 0.7932], ["Ag", "2e", 0.1605, 0.25, 0.7026], ["Ag", "2e", 0.7506, 0.25, 0.4914], ["Ag", "2e", 0.945, 0.25, 0.0995], ["Sb", "2e", 0.5812, 0.25, 0.8649]], "relaxed_in": "r²SCAN", "starting_structure": "a calculated one from the Alexandria database"}, "values": {"plasma_frequency_eV": 3.8, "rms_fermi_velocity_1e5_m_per_s": 5.33, "resistivity_times_mean_free_path_1e-16_ohm_m2": 19.4, "lowest_plasma_frequency_eV": 3.3, "highest_plasma_frequency_eV": 4.29, "resistivity_times_mean_free_path_along_best_axis_1e-16_ohm_m2": 16.0, "resistivity_times_mean_free_path_along_worst_axis_1e-16_ohm_m2": 24.6}, "ground_state": {"method": "r²SCAN", "program": "dft", "energy_above_hull_meV_per_atom": 18, "magnetic_order": "none"}, "notes_on_the_results": {"notes": ["The plasma frequency is 4.29 eV at 21° from the normal to the bc plane, 3.75 along b and 3.30 at 20° from [10−1], with a root mean square of 3.80. On their own k-mesh, these sums have 0.32 states per eV and atom at the Fermi level.", "The resistivity times λ is 16.0 × 10⁻¹⁶ Ω m² at 13° from the normal to the bc plane, 19.3 along b and 24.6 at 13° from c, with a harmonic mean of 19.4."]}, "run_times": {"this_property": ["r²SCAN single point with band energies, 37 runs (20 atoms, 150 k-points): from 40 s (bands at 524 k-points) to 3.5 min (bands at 320 k-points) on 16 vCPUs, summing to 55 min.", "BoltzTraP2, band interpolation and Boltzmann transport, 4 runs (20 atoms, 9 bands): from 4 s (72 irreducible k-points) to 9 s (1,277 irreducible k-points) on 4 vCPUs (AMD EPYC), summing to 22 s.", "BoltzTraP2, band interpolation and Boltzmann transport, 2 runs (20 atoms, 9 bands): 30 s (3,482 irreducible k-points) and 4.2 min (9,955 irreducible k-points) on 32 vCPUs.", "Together these used 17 vCPU-hours."]}}